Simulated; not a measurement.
{"series": "BHOC(CH3)(CHC(CH3)(O))*, on the clean faces of conductors", "what_changes": "the face", "about": "These values are gathered from the members' own records, and the series may have further members that aren't given here. A pair of members is compared in the methods that have both. The methods disagree on it if two put it in opposite orders, each by more than any stated margin, and it's otherwise too close to tell if one is within that margin. Signs are counted likewise. A percentage is null where the mean size is within the margin. Agreement between methods doesn't show that they're right.", "quantities": [{"quantity": "the energy of BH3(g) + 2 H2O(g) + 5 CH4(g) → BHOC(CH3)(CHC(CH3)(O))* + 9.5 H2(g), in eV", "methods_and_checks": ["Plane-wave PAW DFT. rev-vdW-DF2 made the structures and vibrations, from starts that learned potentials proposed, and r²SCAN+rVV10, optB88-vdW and RPBE are single points on those structures. optB88-vdW is close kin to rev-vdW-DF2, so their agreement shows little, and RPBE has no dispersion, so it binds large fragments too weakly. A star marks what is adsorbed. Each fragment is alone in its cell on a clean face, where a film that grows is crowded and rough. Energies are electronic, with no zero-point energy unless they say so. Against 9 binding energies of H, O and small molecules on Ru, Rh and Ir, derived from measurements, the mean absolute error was 0.33 eV (29% of the mean size) in rev-vdW-DF2, 0.49 (43%) in r²SCAN+rVV10, 0.33 (29%) in optB88-vdW and 0.29 (25%) in RPBE. In rev-vdW-DF2, all of them were too strong. RPBE's error is mostly that of NH₃ and two alkanes, which it binds too weakly or not at all. In rev-vdW-DF2, 7 differences between them of over 0.2 eV (0.61 on average) were 25% off, and 100% had the right sign. So rev-vdW-DF2 missed our pass mark (0.2 eV and 25%, with differences under 50% off and 85% right in sign). Trends between faces are barely tested. No measured case had a halogen, a precursor or a large ligand, or was on Mo or a compound."], "members": [{"member": "Co(0001)", "rev-vdW-DF2": 2.21, "r²SCAN+rVV10": 2.84, "optB88-vdW": 2.26, "RPBE": 5.36}, {"member": "Cu(111)", "note": "In DFT 2 of its 5 starts didn't stay whole, and the lowest of those became cyclo[BHOC(CH3)CHC(CH3)O]*, so this minimum may be a high and short-lived one, whose energy is no guide to how strongly the face binds it.", "rev-vdW-DF2": 3.92, "r²SCAN+rVV10": 4.24, "optB88-vdW": 3.79, "RPBE": 6.35}, {"member": "Ir(100)", "rev-vdW-DF2": 1.31, "r²SCAN+rVV10": 1.5, "optB88-vdW": 1.31, "RPBE": 4.28}, {"member": "Ir(111)", "note": "In DFT 2 of its 5 starts didn't stay whole, and the lowest of those became cyclo[BC(CH3)(CHC(CH3)(O))O]* + H*, so this minimum may be a high and short-lived one, whose energy is no guide to how strongly the face binds it.", "rev-vdW-DF2": 1.93, "r²SCAN+rVV10": 2.2, "optB88-vdW": 1.87, "RPBE": 4.8}, {"member": "Ir(211)", "rev-vdW-DF2": 1.04, "r²SCAN+rVV10": 1.27, "optB88-vdW": 1.0, "RPBE": 3.63}, {"member": "Mo(110)", "rev-vdW-DF2": 0.74, "r²SCAN+rVV10": 1.14, "optB88-vdW": 0.78, "RPBE": 3.59}, {"member": "Mo(111)", "rev-vdW-DF2": 0.69, "r²SCAN+rVV10": 0.95, "optB88-vdW": 0.76, "RPBE": 3.5}, {"member": "Mo(321)", "rev-vdW-DF2": 0.17, "r²SCAN+rVV10": 0.44, "optB88-vdW": 0.26, "RPBE": 2.82}, {"member": "Ni(111)", "rev-vdW-DF2": 2.13, "r²SCAN+rVV10": 2.52, "optB88-vdW": 2.16, "RPBE": 5.21}, {"member": "Pt(111)", "rev-vdW-DF2": 1.98, "r²SCAN+rVV10": 2.2, "optB88-vdW": 1.94, "RPBE": 4.85}, {"member": "Rh(100)", "note": "In DFT 4 of its 7 starts didn't stay whole, and the lowest of those became BOC(CH3)(CHC(CH3)(O))* + H*, so this minimum may be a high and short-lived one, whose energy is no guide to how strongly the face binds it.", "rev-vdW-DF2": 1.52, "r²SCAN+rVV10": 1.64, "optB88-vdW": 1.65, "RPBE": 4.55}, {"member": "Rh(111)", "rev-vdW-DF2": 1.53, "r²SCAN+rVV10": 1.7, "optB88-vdW": 1.61, "RPBE": 4.57}, {"member": "Rh(211)", "note": "In DFT 2 of its 5 starts didn't stay whole, and the lowest of those became BOC(CH3)(CHC(CH3)(O))* + H*, so this minimum may be a high and short-lived one, whose energy is no guide to how strongly the face binds it.", "rev-vdW-DF2": 1.29, "r²SCAN+rVV10": 1.48, "optB88-vdW": 1.38, "RPBE": 4.22}], "agreement": {"margin": 0.05, "all methods but RPBE": {"on_each_member's_sign": {"agree": 13, "disagree": 0}, "on_each_pair's_order": {"agree": 74, "disagree": 0, "too_close_to_tell": 4}}, "all methods": {"on_each_member's_sign": {"agree": 13, "disagree": 0}, "on_each_pair's_order": {"agree": 73, "disagree": 1, "too_close_to_tell": 4}}, "r²SCAN+rVV10 against rev-vdW-DF2": {"on_each_member's_sign": {"agree": 13, "disagree": 0}, "on_each_pair's_order": {"agree": 74, "disagree": 0, "too_close_to_tell": 4}, "mean_difference": 0.282, "mean_absolute_difference_as_percent_of_the_mean_size": 17.9, "mean_absolute_difference_in_changes_between_members_as_percent_of_their_mean_size": 13.9}, "optB88-vdW against rev-vdW-DF2": {"on_each_member's_sign": {"agree": 13, "disagree": 0}, "on_each_pair's_order": {"agree": 74, "disagree": 0, "too_close_to_tell": 4}, "mean_difference": 0.0238, "mean_absolute_difference_as_percent_of_the_mean_size": 4.2, "mean_absolute_difference_in_changes_between_members_as_percent_of_their_mean_size": 8.4}, "RPBE against rev-vdW-DF2": {"on_each_member's_sign": {"agree": 13, "disagree": 0}, "on_each_pair's_order": {"agree": 73, "disagree": 0, "too_close_to_tell": 5}, "mean_difference": 2.87, "mean_absolute_difference_as_percent_of_the_mean_size": 182.2, "mean_absolute_difference_in_changes_between_members_as_percent_of_their_mean_size": 23.2}}}]}